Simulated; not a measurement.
{"formula": "KZnMnBr5", "space_group": "C2/c", "property": "magnetic ground state among collinear orders", "method": {"name": "r²SCAN+U+rVV10 (U = 1.7 eV on Mn)", "program": "dft", "known_error": "On oxides and halides with a U in our tests, it told rightly whether a magnet has a net moment or is an antiferromagnet in 158 of 184, missed measured ordered moments by 0.3 μB on average, and gave an order to 10 of 11 that really have none. Its competing phases and elements may have used any of our builds. Put on one zero, their energies agreed within 0.13 meV per atom in nine of ten, but about one magnetic run in fifty ended in another state."}, "notes": ["The moments are spins alone, and a site's is that within a sphere whose radius is about 0.4 of its atom's shortest bond.", "In our tests on five chlorides and bromides, the gap in r²SCAN with a U was up to 1.5 eV too narrow."], "caution": "Some of these results are doubtful; see the notes after them.", "structure": {"cell": {"a": 9.016, "b": 11.936, "c": 9.579, "beta": 112.19}, "sites": [["K", "4e", 0, 0.3506, 0.25], ["Zn", "4e", 0, 0.6852, 0.25], ["Mn", "4a", 0, 0, 0], ["Br", "4e", 0, 0.0799, 0.25], ["Br", "8f", 0.1225, 0.2047, 0.6134], ["Br", "8f", 0.1874, 0.4294, 0.9473]], "relaxed_in": "r²SCAN+U+rVV10 (U = 1.7 eV on Mn)", "starting_structure": "a calculated one from the Alexandria database"}, "values": {"magnetic_order": "antiferromagnetic", "kind_of_order_is_decided_in_this_method": true, "net_moment_μB_per_formula_unit": 0.0, "site_moments_μB": {"Mn": [4.5, -4.5]}, "list_of_orders": [{"order": "the ground state's order (spins opposed in all of the Mn–Mn pairs at 4.79 Å and all at 7.48 Å)", "energy_meV_per_magnetic_atom": -10.8}, {"order": "spins opposed in all of the Mn–Mn pairs at 4.79 Å and none at 7.48 Å", "energy_meV_per_magnetic_atom": -10.3}, {"order": "spins opposed in half of the Mn–Mn pairs at 4.79 Å and all at 7.48 Å", "energy_meV_per_magnetic_atom": -6.0}, {"order": "spins opposed in half of the Mn–Mn pairs at 4.79 Å and none at 7.48 Å", "energy_meV_per_magnetic_atom": -5.2}, {"order": "parallel spins", "energy_meV_per_magnetic_atom": 0}]}, "ground_state": {"method": "r²SCAN+U+rVV10", "program": "dft", "energy_above_hull_meV_per_atom": 24}, "notes_on_the_results": {"notes": ["By their coarse meshes of k-points, the list's energies can be several meV off.", "Spins are opposed in all of the Mn–Mn pairs at 4.79 Å. The spins form alternating (1 0 −1) layers, 3.9 Å apart.", "This is the lowest state found from six collinear starts. The list's distances and energies, per Mn, are from rougher runs with fewer k-points, on the structure relaxed from parallel spins. With the full k-points, and relaxed only where that promised a gain, this state lies 10.8 meV per Mn below parallel spins. Relaxing this order promised next to no gain, so its structure is the one to which the parallel start relaxed. The list leaves out further states, from −1.2 up."]}}